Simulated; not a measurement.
{"formula": "MnFePd6", "space_group": "P4/mmm", "property": "Bader charges", "method": {"name": "r²SCAN, with Bader's analysis of the density", "program": "our DFT code", "known_error": "In our tests on over 100 crystals, our DFT code's and VASP's mean charges of an element differed by 0.01 e in the median, and by about 0.3 e at most, in perchlorates, where our DFT code's match a calculation with all the electrons."}, "notes": ["Sites are numbered by element in the order of the structure's list, and are given only where an element's atoms differ by 0.05 e or more.", "A Bader charge is not an oxidation state: in a salt it's usually smaller, and in an alloy it also counts how the atoms share the space.", "Our own script averages the atoms' charges, and gives any maximum of the density on a bond between two like atoms of a non-metal or metalloid to those atoms.", "Electrons between the atoms, as in an electride, count as an atom's unless the density has a maximum there.", "The remaining notes are on the crystal's structure and ground state.", "r²SCAN can give a metal moments that are too large, or that the real one lacks, and can choose the wrong order."], "structure": {"cell": {"a": 3.88, "c": 7.751}, "sites": [["Mn", "1a", 0, 0, 0], ["Fe", "1b", 0, 0, 0.5], ["Pd", "1c", 0.5, 0.5, 0], ["Pd", "1d", 0.5, 0.5, 0.5], ["Pd", "4i", 0, 0.5, 0.2548]], "relaxed_in": "r²SCAN", "starting_structure": "a calculated one from the Materials Project"}, "values": {"mean_charges_e": {"Mn": 0.95, "Fe": 0.85, "Pd": -0.3}, "charges_of_unlike_sites_e": {"Pd1": -0.34, "Pd2": -0.26, "Pd3": -0.3}, "mean_basin_volumes_Å3": {"Mn": 10.9, "Fe": 10.7, "Pd": 15.9}}, "ground_state": {"method": "r²SCAN", "program": "our DFT code", "energy_above_hull_meV_per_atom": 0, "magnetic_order": "ferromagnetic"}, "run_times": {"this_property": ["Our DFT code, r²SCAN single point with Bader charges (8 atoms, 810 k-points, spin-polarised): 92 s on 4 vCPUs (AMD EPYC)."]}}